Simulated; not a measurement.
{"formula": "Cs2NaYCl6", "space_group": "Fm-3m", "property": "band gap under pressure", "method": {"name": "r²SCAN+rVV10, from cells of slightly less and more volume with the shape and atoms relaxed, at 0 K", "program": "dft", "known_error": "In our tests of r²SCAN on nine mostly stiff crystals without moments, the gap's dE/d ln V was on average 1.0 eV from the measured one and its dE/dP 7 meV per GPa, though a soft crystal's error per GPa can be many times that."}, "notes": ["The remaining notes are on the crystal's structure and ground state.", "The gap of a halide in r²SCAN+rVV10 is typically 25 to 35% too narrow, by our tests."], "caution": "Some of these results are doubtful; see the notes after them.", "values": {"gap_slope_with_pressure_meV_per_GPa": -7.6, "gap_slope_with_log_volume_eV": 0.19, "least_direct_gap_slope_with_log_volume_eV": 0.19, "hydrostatic_bulk_modulus_GPa": 24.5}, "structure": {"cell": {"a": 10.64}, "sites": [["Cs", "8c", 0.25, 0.25, 0.25], ["Na", "4a", 0, 0, 0], ["Y", "4b", 0.5, 0.5, 0.5], ["Cl", "24e", 0.254, 0, 0]], "relaxed_in": "r²SCAN+rVV10", "starting_structure": "a measured one from the Crystallography Open Database"}, "ground_state": {"method": "r²SCAN+rVV10", "program": "dft", "energy_above_hull_meV_per_atom": 0, "band_gap_eV": 5.59, "magnetic_order": "none"}, "notes_on_the_results": {"notes": ["With 2% less and more volume (steps of 0.02 in ln V), and the shape and atoms relaxed, the pressure changes by +0.52 and −0.46 GPa, which is a bulk modulus of 24.5 GPa.", "The r²SCAN+rVV10 gap changes by −4 meV when squeezed and by +3 meV when stretched, so dE/d ln V is 0.19 eV and dE/dP is −7.6 meV per GPa.", "The gap stays direct, so the least direct gap has nearly the same slope.", "A slope of under 1 eV in the volume is within the method's error, so even its sign is unsure."]}, "run_times": {"this_property": ["r²SCAN+rVV10 relaxation in a fixed cell, 3 runs (10 atoms, 5×5×5 k-mesh): from 6 s (1 step) to 8 s (3 steps) on 16 vCPUs (AMD EPYC), summing to 22 s.", "r²SCAN+rVV10 single point with band energies, 3 runs (10 atoms, 3×3×3 k-mesh, bands at 8 k-points): 5 to 9 s each on 4 vCPUs (AMD EPYC), summing to 22 s.", "Together these used 7.3 vCPU-minutes."]}}